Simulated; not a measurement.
{"formula": "C18H10O4", "space_group": "P-1", "property": "band gap", "method": {"name": "HSE06, without phonons or spin–orbit coupling, but for the values that name the coupling", "program": "dft", "known_error": ""}, "notes": ["Coordinates of k are in the reciprocal axes of the conventional cell."], "values": {"band_gap_eV": 1.97, "gap_type": "indirect", "valence_top_at": "zone-boundary point k = (0, 0, 0.5)", "conduction_bottom_at": "zone-boundary point k = (0.5, −0.5, 0.5)", "least_direct_gap_eV": 2.14, "least_direct_gap_at": "zone-boundary point k = (0, 0, 0.5)", "band_gap_with_spin_orbit_eV": 1.97}, "structure": {"cell": {"a": 6.803, "b": 6.994, "c": 7.582, "alpha": 110.78, "beta": 94.21, "gamma": 110.38}, "sites": [["C", "2i", 0.0418, 0.0368, 0.1002], ["C", "2i", 0.129, 0.2542, 0.2263], ["C", "2i", 0.2086, 0.3564, 0.4332], ["C", "2i", 0.2311, 0.2694, 0.5691], ["C", "2i", 0.2328, 0.627, 0.3192], ["C", "2i", 0.2668, 0.586, 0.492], ["C", "2i", 0.3048, 0.4177, 0.7625], ["C", "2i", 0.3423, 0.7348, 0.685], ["C", "2i", 0.3573, 0.6469, 0.8209], ["H", "2i", 0.0415, 0.9156, 0.1582], ["H", "2i", 0.1962, 0.0935, 0.5252], ["H", "2i", 0.3212, 0.3555, 0.8724], ["H", "2i", 0.3889, 0.9121, 0.7257], ["H", "2i", 0.4077, 0.7547, 0.9741], ["O", "2i", 0.146, 0.4203, 0.1626], ["O", "2i", 0.2683, 0.7967, 0.2959]], "relaxed_in": "r²SCAN+rVV10", "starting_structure": "a measured one from the Crystallography Open Database"}, "ground_state": {"method": "r²SCAN+rVV10", "program": "dft", "energy_above_hull_meV_per_atom": 237, "band_gap_eV": 1.46, "magnetic_order": "none"}, "notes_on_the_results": {"notes": ["Spin–orbit coupling doesn't change the gap in r²SCAN on this structure, and so is taken not to change HSE06's.", "The remaining notes are on the crystal's structure and ground state.", "Its volume ends 5% smaller than in the measured structure from which it began. The calculation leaves out thermal and zero-point expansion."]}, "run_times": {"this_property": ["HSE06 single point with band energies (32 atoms, 60 k-points, bands at 6 k-points): 21 s on 32 vCPUs (AMD EPYC).", "r²SCAN single point, 2 runs (32 atoms): 5 s (36 k-points) and 14 s (150 k-points) on 16 vCPUs (AMD EPYC).", "r²SCAN single point with band energies, 2 runs (32 atoms, 36 k-points): 7 s (bands at 30 k-points) and 10 s (bands at 125 k-points) on 16 vCPUs (AMD EPYC).", "r²SCAN+SOC single point with band energies (32 atoms, 36 k-points, with a search for the band edges over many further k-points): 12 s on 16 vCPUs (AMD EPYC).", "Together these used 24 vCPU-minutes.", "Of these, the runs added for a study of the band edges with spin–orbit coupling (methods run: r²SCAN, r²SCAN+SOC) used 13 vCPU-minutes.", "A calculation may also rest on runs that weren't added for it."]}}